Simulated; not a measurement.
{"title": "Infrared bands before and after a step. Later ligand exchange, on amorphous InGaZnO₄ with 6.9 OH per nm²: first WF₆ binds at O–H and loses F as HF; and in this step the grafted group loses F as HF to another O–H", "sort": "later ligand exchange", "process": "Steps of this sort occur in a precursor's half-cycle of atomic layer deposition. These molecules and this surface are one of many combinations that were calculated for comparison, and need not be a working process.", "equation": "O–H* + O–WF₅* → (O)₂WF₄* + HF", "notation": "A star marks what is bound to the surface. The atoms before a grafted atom count the surface's hydrogens that its ligands have taken, and it may be bonded to more.", "surface": "amorphous InGaZnO₄ with 6.9 OH per nm², carrying the product of O–H* + WF₆ → O–WF₅* + HF. Its W atom is bonded to one O and one OH of the face's own", "molecules": ["WF₆, tungsten hexafluoride", "HF, hydrogen fluoride"], "series": [{"series": "on several surfaces: first WF₆ binds at X–H and loses F as HF; and in this step the grafted group loses F as HF to another X–H", "what_changes": "the surface", "here": "amorphous InGaZnO₄ with 6.9 OH per nm²"}, {"series": "on amorphous InGaZnO₄ with 6.9 OH per nm²: first MF₆ binds at O–H and loses F as HF; and in this step the grafted group loses F as HF to another O–H", "what_changes": "the central atom M", "here": "W"}, {"series": "on amorphous InGaZnO₄ with 6.9 OH per nm²: WF₆ loses one F after another, the first as it arrives from the gas", "what_changes": "the number of ligands already lost", "here": 1}], "method": {"structures": "The slab was cut from a glass that the learned potential PET-MAD-S 1.6 quenched from the melt, and that r²SCAN+rVV10 relaxed to zero stress. Its lower part is held, and carries three split water molecules. That potential placed the water, and annealed the slab, and r²SCAN+rVV10 then chose among several forms. This is one patch of 1.2 nm² of one glass, whose sites differ from each other and from other patches'. A learned potential (or in a few steps a rule) proposed the step's product, and r²SCAN+rVV10 in our DFT code relaxed it and the surface before the step. Lower forms may exist. The periodic cell is 10.83 by 10.76 Å at 88°, with about 10 Å of vacuum along z. For this record each method relaxed all but the 49 held atoms again, in that same cell, by our quasi-Newton optimiser on VASP's forces, to 0.015 eV/Å unless a doubt says otherwise.", "dft": "Plane-wave PAW DFT in VASP 6.6.1, with a cutoff of 520 eV, the Γ point alone, Gaussian smearing of 0.01 eV, a dipole correction, and no spin unless a note says so. A value is r²SCAN+rVV10's unless it names another method.", "vibrations": "Each method's force constants are from central differences of its forces, at ±0.03 Å, or ±0.015 Å for an H on C, N, O, F or another H. Only the atoms whose positions are listed move: the added and the reacting groups, some other groups whose bond to H the step stretches, shortens or turns, and some of the atoms that hold them. The others are held in place, and atoms that a translation of the slab relates share their constants.", "bands": "A band gathers nearby modes with one assignment, and gives their summed intensity and their mean wavenumber, weighted by the intensities of r²SCAN+rVV10's modes. Another method's modes, and those with every moving H replaced by D, are matched by overlap, and left out where that is poor. Modes under 300 cm⁻¹ aren't given, nor the slab's own, nor most that are dark because like groups move out of phase. A band's coupling is the kinetic energy that the held neighbours would have as free masses, as a share of its own. It's stated from 4%, where the band is less sure, and the band is left out from 8%, or from 30% for a ligand's own motion. Some that are given still lie among the slab's own phonons, and would mix with them.", "assignments": "Our code makes the assignments, by each bond's share of the potential energy and the bends' kinetic energies. Shares are rough for bends, and for bonds in a ring or a bridge, so a name with a share under half is unsure too. “On” lists a group's bonded neighbours, and a dash says nothing of a bond's order. Symmetric and antisymmetric compare a bridge's bonds to like atoms, and otherwise the like bonds of the atom that is named first. A skeletal bend changes the directions of the named atom's bonds to heavy atoms. Its share is scaled down above 1100 cm⁻¹, where such motion is mostly recoil. A group is called hydrogen-bonded if its H points towards a C, N, O or F within 2.2 Å, and weakly so within 2.6 Å. Those limits are 2.3 and 2.9 Å for a heavier chalcogen or halogen, and 1.8 and 2.05 Å for a hydride. A force constant is the Cartesian one between the bond's two atoms, along the bond, and not a valence one.", "intensities": "An intensity is the usual double-harmonic one, per mole of cells, for only the named directions of the field. The normal one is from the slope of the whole cell's dipole, so it includes the slab's screening, and is that for a field in the vacuum. That slope is found from the forces in fields of ±0.1 V/Å in PBEsol, and otherwise from the displacements. The in-plane one sums both directions, from PBEsol's Born charges by perturbation theory, with no dipole correction. These are rough on so few k-points, and what their sum misses zero by is taken off the slab's own heavy atoms.", "anharmonicity": "“With anharmonicity” is an estimate for stretches of H, which takes each bond as a Morse oscillator whose exponent is from DFT's forces at ±0.06 Å, with one exponent for all of a carbon's H. It's rough for hydrogen-bonded groups."}, "known_errors": ["Against 27 measured bands of groups on oxides and nitrides, mostly as powders or films, r²SCAN+rVV10's wavenumbers (with anharmonicity for stretches of H, and otherwise harmonic) are a median 1.5% off, or 27 cm⁻¹, with 11 too high. 25 are within 6%, and the worst is 9% off. Of 24 differences of 20 cm⁻¹ or more between like bands, 19 have the right sign, and their median error is 60%. 2 more measured bands couldn't be matched with a calculated one. 1 hadn't finished, and couldn't turn the verdict. That missed our marks, which were a median of 2.5%, nine in ten within 6%, four signs in five, and differences to 50%.", "Intensities weren't checked on surfaces. In 21 measured bands of 8 small gases, r²SCAN+rVV10's are a median 18% off, and lie between 0.7 and 1.6 times the measured ones, which are themselves unsure by 10 to 20%.", "The former's intensities of over 10 km/mol changed by a median of under 1% (at most 87%).", "The former's intensities of over 10 km/mol changed by a median 3% (at most 25%).", "Wavenumbers are unscaled, and are for this one structure at rest, with its periodic images moving in phase. Overtones, Fermi resonances, line widths, temperature, other conformers and sites, and coupling to groups that are held are all left out."], "before_the_step": {"moving_atoms": "Ga₂WH₄O₅F₅", "modes_given": "20 of 51", "bands": [{"assignment": "O–H stretch of hydrogen-bonded OH on two Zn", "at": "O61", "modes": 1, "harmonic_per_cm": {"r²SCAN+rVV10": 3700, "rev-vdW-DF2": 3553, "PBEsol": 3525}, "with_anharmonicity_per_cm": 3499, "harmonic_with_D_per_cm": 2695, "bond_Å": {"r²SCAN+rVV10": 0.967, "rev-vdW-DF2": 0.979, "PBEsol": 0.982}, "force_constant_eV_per_Å2": 47.2, "hydrogen_bond": "1.93 Å from H to F"}, {"assignment": "O–H stretch of weakly hydrogen-bonded OH on Ga and W", "at": "O66", "modes": 1, "harmonic_per_cm": {"r²SCAN+rVV10": 3648, "rev-vdW-DF2": 3522, "PBEsol": 3515}, "with_anharmonicity_per_cm": 3449, "harmonic_with_D_per_cm": 2657, "bond_Å": {"r²SCAN+rVV10": 0.971, "rev-vdW-DF2": 0.982, "PBEsol": 0.983}, "force_constant_eV_per_Å2": 45.3, "hydrogen_bond": "2.26 Å from H to O"}, {"assignment": "O–H stretch of hydrogen-bonded OH on Ga and In", "at": "O76", "modes": 1, "harmonic_per_cm": {"r²SCAN+rVV10": 3639, "rev-vdW-DF2": 3509, "PBEsol": 3488}, "with_anharmonicity_per_cm": 3437, "harmonic_with_D_per_cm": 2650, "bond_Å": {"r²SCAN+rVV10": 0.972, "rev-vdW-DF2": 0.983, "PBEsol": 0.985}, "force_constant_eV_per_Å2": 45.5, "hydrogen_bond": "1.98 Å from H to F"}, {"assignment": "O–H stretch of hydrogen-bonded OH on Ga and In", "at": "O102", "modes": 1, "harmonic_per_cm": {"r²SCAN+rVV10": 3262, "rev-vdW-DF2": 3100, "PBEsol": 2998}, "with_anharmonicity_per_cm": 2984, "harmonic_with_D_per_cm": 2381, "bond_Å": {"r²SCAN+rVV10": 0.988, "rev-vdW-DF2": 1.002, "PBEsol": 1.009}, "force_constant_eV_per_Å2": 37.6, "hydrogen_bond": "1.75 Å from H to O"}, {"assignment": "bend of OH on Ga and In", "at": "O102", "modes": 1, "harmonic_per_cm": {"r²SCAN+rVV10": 1114, "rev-vdW-DF2": 1103, "PBEsol": 1127}, "harmonic_with_D_per_cm": 816}, {"assignment": "bend of OH on Ga and In", "at": "O76", "modes": 1, "harmonic_per_cm": {"r²SCAN+rVV10": 1026, "rev-vdW-DF2": 1007, "PBEsol": 1015}, "harmonic_with_D_per_cm": 768, "normal_intensity_km_per_mol": {"r²SCAN+rVV10": 1.8, "rev-vdW-DF2": 1.5, "PBEsol": 1.5}}, {"assignment": "bend of OH on Ga and W", "at": "O66", "modes": 1, "harmonic_per_cm": {"r²SCAN+rVV10": 941, "rev-vdW-DF2": 917}, "harmonic_with_D_per_cm": 746}, {"assignment": "bend of OH on two Zn", "at": "O61", "modes": 1, "harmonic_per_cm": {"r²SCAN+rVV10": 893, "rev-vdW-DF2": 890, "PBEsol": 883}, "harmonic_with_D_per_cm": 670, "normal_intensity_km_per_mol": {"r²SCAN+rVV10": 0.2, "rev-vdW-DF2": 1.4, "PBEsol": 10}}, {"assignment": "W–O stretch of O on Ga and W", "at": "O97", "share_percent": 69, "mixed_with": "Ga–O stretch of O on Ga and W (19%)", "modes": 1, "harmonic_per_cm": {"r²SCAN+rVV10": 872, "rev-vdW-DF2": 837, "PBEsol": 850}, "harmonic_with_D_per_cm": 874, "bond_Å": {"r²SCAN+rVV10": 1.797, "rev-vdW-DF2": 1.808, "PBEsol": 1.802}, "force_constant_eV_per_Å2": 29.9}, {"assignment": "bend of OH on Ga and In", "at": "O102", "share_percent": 75, "mixed_with": "bend of OH on two Zn (16%)", "modes": 1, "harmonic_per_cm": {"r²SCAN+rVV10": 843, "rev-vdW-DF2": 856, "PBEsol": 887}, "harmonic_with_D_per_cm": 602, "normal_intensity_km_per_mol": {"r²SCAN+rVV10": 0.6, "rev-vdW-DF2": 5.9, "PBEsol": 1.5}}, {"assignment": "bend of OH on Ga and W", "at": "O66", "share_percent": 69, "mixed_with": "W–F stretch of F on W (15%)", "modes": 1, "harmonic_per_cm": {"r²SCAN+rVV10": 700, "rev-vdW-DF2": 662}}, {"assignment": "W–F stretch of F on W", "at": "F107", "modes": 1, "harmonic_per_cm": {"r²SCAN+rVV10": 685, "rev-vdW-DF2": 649}, "harmonic_with_D_per_cm": 686, "bond_Å": {"r²SCAN+rVV10": 1.864, "rev-vdW-DF2": 1.878, "PBEsol": 1.868}, "force_constant_eV_per_Å2": 24.4}, {"assignment": "bend of OH on two Zn", "at": "O61", "share_percent": 42, "mixed_with": "W–F stretch of F on W (41%)", "modes": 1, "harmonic_per_cm": {"r²SCAN+rVV10": 637, "rev-vdW-DF2": 633, "PBEsol": 666}}, {"assignment": "W–F stretch of F on W", "at": "F106 F110", "share_percent": 52, "mixed_with": "bend of OH on two Zn (26%)", "modes": 1, "harmonic_per_cm": {"r²SCAN+rVV10": 609, "rev-vdW-DF2": 593, "PBEsol": 607}, "bond_Å": {"r²SCAN+rVV10": 1.912, "rev-vdW-DF2": 1.924, "PBEsol": 1.913}, "force_constant_eV_per_Å2": 17.3}, {"assignment": "antisymmetric W–F stretch of F on W", "at": "F106", "share_percent": 70, "modes": 1, "harmonic_per_cm": {"r²SCAN+rVV10": 596, "rev-vdW-DF2": 577, "PBEsol": 584}, "harmonic_with_D_per_cm": 589, "bond_Å": {"r²SCAN+rVV10": 1.909, "rev-vdW-DF2": 1.921, "PBEsol": 1.914}, "force_constant_eV_per_Å2": 17.3}, {"assignment": "W–O stretch of OH on Ga and W", "at": "O66", "share_percent": 17, "mixed_with": "bend of OH on Ga and In (16%)", "modes": 1, "harmonic_per_cm": {"r²SCAN+rVV10": 491, "rev-vdW-DF2": 470, "PBEsol": 481}, "harmonic_with_D_per_cm": 467, "bond_Å": {"r²SCAN+rVV10": 2.053, "rev-vdW-DF2": 2.069, "PBEsol": 2.053}, "force_constant_eV_per_Å2": 7.8}, {"assignment": "bend of OH on Ga and In", "at": "O76", "share_percent": 37, "mixed_with": "antisymmetric W–F stretch of F on W (23%)", "modes": 1, "harmonic_per_cm": {"r²SCAN+rVV10": 482, "rev-vdW-DF2": 458, "PBEsol": 471}}, {"assignment": "Ga–F stretch of F on Ga and W", "at": "F109", "share_percent": 36, "mixed_with": "Zn–O stretch of OH on two Zn (17%)", "coupling_percent": 4, "modes": 1, "harmonic_per_cm": {"r²SCAN+rVV10": 470, "rev-vdW-DF2": 449, "PBEsol": 448}, "harmonic_with_D_per_cm": 471, "bond_Å": {"r²SCAN+rVV10": 1.948, "rev-vdW-DF2": 1.968, "PBEsol": 1.967}, "force_constant_eV_per_Å2": 6.1}, {"assignment": "Ga–O stretch of O on Ga and W", "at": "O97", "share_percent": 62, "coupling_percent": 4, "modes": 1, "harmonic_per_cm": {"r²SCAN+rVV10": 457, "rev-vdW-DF2": 435, "PBEsol": 444}, "bond_Å": {"r²SCAN+rVV10": 1.9, "rev-vdW-DF2": 1.916, "PBEsol": 1.895}, "force_constant_eV_per_Å2": 7.2}], "strongest_left_out_for_their_coupling": ["skeletal bend at W on five F and two O", "Ga–O stretch of OH on Ga and In", "W–F stretch of F on Ga and W", "Zn–O stretch of OH on two Zn", "In–O stretch of OH on Ga and In"], "agreement": "rev-vdW-DF2's wavenumbers lie a mean 3.3% below r²SCAN+rVV10's, and it agrees on the order of 50 of 51 pairs of bands 20 to 200 cm⁻¹ apart. PBEsol's wavenumbers lie a mean 1.9% below r²SCAN+rVV10's, and it agrees on the order of 30 of 32 pairs of bands 20 to 200 cm⁻¹ apart."}, "after_the_step": {"moving_atoms": "Ga₂WH₃O₅F₄", "modes_given": "16 of 45", "bands": [{"assignment": "O–H stretch of hydrogen-bonded OH on two Zn", "at": "O61", "modes": 1, "harmonic_per_cm": {"r²SCAN+rVV10": 3620, "rev-vdW-DF2": 3465, "PBEsol": 3405}, "with_anharmonicity_per_cm": 3406, "harmonic_with_D_per_cm": 2637, "bond_Å": {"r²SCAN+rVV10": 0.971, "rev-vdW-DF2": 0.983, "PBEsol": 0.988}, "force_constant_eV_per_Å2": 45.1, "hydrogen_bond": "1.76 Å from H to F"}, {"assignment": "O–H stretch of hydrogen-bonded OH on Ga and In", "at": "O76", "modes": 1, "harmonic_per_cm": {"r²SCAN+rVV10": 3576, "rev-vdW-DF2": 3455, "PBEsol": 3442}, "with_anharmonicity_per_cm": 3365, "harmonic_with_D_per_cm": 2605, "bond_Å": {"r²SCAN+rVV10": 0.975, "rev-vdW-DF2": 0.985, "PBEsol": 0.987}, "force_constant_eV_per_Å2": 44.2, "hydrogen_bond": "1.90 Å from H to F"}, {"assignment": "O–H stretch of hydrogen-bonded OH on Ga and In", "at": "O102", "modes": 1, "harmonic_per_cm": {"r²SCAN+rVV10": 3180, "rev-vdW-DF2": 3026, "PBEsol": 2907}, "with_anharmonicity_per_cm": 2886, "harmonic_with_D_per_cm": 2323, "bond_Å": {"r²SCAN+rVV10": 0.992, "rev-vdW-DF2": 1.006, "PBEsol": 1.014}, "force_constant_eV_per_Å2": 36.0, "hydrogen_bond": "1.71 Å from H to O"}, {"assignment": "bend of OH on Ga and In", "at": "O102", "modes": 1, "harmonic_per_cm": {"r²SCAN+rVV10": 1132, "rev-vdW-DF2": 1120, "PBEsol": 1148}, "harmonic_with_D_per_cm": 828}, {"assignment": "bend of OH on Ga and In", "at": "O76", "modes": 1, "harmonic_per_cm": {"r²SCAN+rVV10": 1063, "rev-vdW-DF2": 1031, "PBEsol": 1035}, "harmonic_with_D_per_cm": 790}, {"assignment": "bend of OH on two Zn", "at": "O61", "share_percent": 79, "modes": 1, "harmonic_per_cm": {"r²SCAN+rVV10": 941, "rev-vdW-DF2": 934, "PBEsol": 951}, "harmonic_with_D_per_cm": 696}, {"assignment": "symmetric W–O stretch of O on Ga and W", "at": "O66 O97", "share_percent": 57, "mixed_with": "Ga–O stretch of O on Ga and W (20%)", "modes": 1, "harmonic_per_cm": {"r²SCAN+rVV10": 909, "rev-vdW-DF2": 873, "PBEsol": 888}, "harmonic_with_D_per_cm": 913, "bond_Å": {"r²SCAN+rVV10": 1.817, "rev-vdW-DF2": 1.829, "PBEsol": 1.822}, "force_constant_eV_per_Å2": 26.7}, {"assignment": "bend of OH on Ga and In", "at": "O102", "share_percent": 69, "mixed_with": "bend of OH on two Zn (23%)", "modes": 1, "harmonic_per_cm": {"r²SCAN+rVV10": 889, "rev-vdW-DF2": 897, "PBEsol": 935}, "harmonic_with_D_per_cm": 642, "normal_intensity_km_per_mol": {"r²SCAN+rVV10": 0.2, "rev-vdW-DF2": 4.5, "PBEsol": 1.2}}, {"assignment": "antisymmetric W–O stretch of O on Ga and W", "at": "O66 O97", "share_percent": 76, "mixed_with": "Ga–O stretch of O on Ga and W (24%)", "modes": 1, "harmonic_per_cm": {"r²SCAN+rVV10": 808, "rev-vdW-DF2": 777, "PBEsol": 791}, "harmonic_with_D_per_cm": 808, "bond_Å": {"r²SCAN+rVV10": 1.815, "rev-vdW-DF2": 1.827, "PBEsol": 1.82}, "force_constant_eV_per_Å2": 27.0}, {"assignment": "bend of OH on two Zn", "at": "O61", "share_percent": 71, "mixed_with": "bend of OH on Ga and In (22%)", "modes": 1, "harmonic_per_cm": {"r²SCAN+rVV10": 706, "rev-vdW-DF2": 696, "PBEsol": 734}, "harmonic_with_D_per_cm": 502, "normal_intensity_km_per_mol": {"r²SCAN+rVV10": 0.4, "rev-vdW-DF2": 0.0, "PBEsol": 0.4}}, {"assignment": "W–F stretch of F on W", "at": "F109", "modes": 1, "harmonic_per_cm": {"r²SCAN+rVV10": 692, "rev-vdW-DF2": 665, "PBEsol": 679}, "harmonic_with_D_per_cm": 688, "bond_Å": {"r²SCAN+rVV10": 1.853, "rev-vdW-DF2": 1.867, "PBEsol": 1.856}, "force_constant_eV_per_Å2": 27.1}, {"assignment": "W–F stretch of F on W", "at": "F107", "share_percent": 79, "modes": 1, "harmonic_per_cm": {"r²SCAN+rVV10": 610, "rev-vdW-DF2": 589, "PBEsol": 605}, "harmonic_with_D_per_cm": 607, "bond_Å": {"r²SCAN+rVV10": 1.907, "rev-vdW-DF2": 1.92, "PBEsol": 1.906}, "force_constant_eV_per_Å2": 17.6}, {"assignment": "bend of OH on Ga and In", "at": "O76", "share_percent": 61, "mixed_with": "W–F stretch of F on W (30%)", "modes": 1, "harmonic_per_cm": {"r²SCAN+rVV10": 602, "rev-vdW-DF2": 578, "PBEsol": 594}}, {"assignment": "antisymmetric W–F stretch of F on W", "at": "F106 F107 F110", "share_percent": 74, "mixed_with": "Ga–O stretch of OH on Ga and In (22%)", "modes": 2, "harmonic_per_cm": {"r²SCAN+rVV10": 554, "rev-vdW-DF2": 532, "PBEsol": 539}, "range_per_cm": [545, 561], "harmonic_with_D_per_cm": 561, "bond_Å": {"r²SCAN+rVV10": 1.919, "rev-vdW-DF2": 1.933, "PBEsol": 1.924}, "force_constant_eV_per_Å2": 16.2}, {"assignment": "Ga–O stretch of O on Ga and W", "at": "O66", "share_percent": 70, "mixed_with": "W–O stretch of O on Ga and W (23%)", "modes": 1, "harmonic_per_cm": {"r²SCAN+rVV10": 495, "rev-vdW-DF2": 476, "PBEsol": 479}, "harmonic_with_D_per_cm": 496, "bond_Å": {"r²SCAN+rVV10": 1.843, "rev-vdW-DF2": 1.855, "PBEsol": 1.843}, "force_constant_eV_per_Å2": 11.1}], "strongest_left_out_for_their_coupling": ["skeletal bend at W on four F and two O", "Zn–O stretch of OH on two Zn", "In–O stretch of OH on Ga and In", "Ga–O stretch of OH on Ga and In", "Ga–O stretch of O on Ga and W", "skeletal bend at Ga on four O"], "agreement": "rev-vdW-DF2's wavenumbers lie a mean 3.0% below r²SCAN+rVV10's, and it agrees on the order of 28 of 29 pairs of bands 20 to 200 cm⁻¹ apart. PBEsol's wavenumbers lie a mean 1.6% below r²SCAN+rVV10's, and it agrees on the order of 27 of 29 pairs of bands 20 to 200 cm⁻¹ apart."}, "difference_spectrum": {"about": "r²SCAN+rVV10's harmonic spectrum of the moving groups alone, after the step less before, for a field along the normal, with Gaussian lines 20 cm⁻¹ wide at half height. These are its largest peaks above 980 cm⁻¹ that come from the bands given, each as the km/mol of one line of the same height. A band that only shifts makes a loss beside a gain, though one of the two can be too low or too weak to be listed. Gases aren't included. Nor are any groups that were held, whose intensities can change by as much or more, as an adsorbate screens or turns them.", "peaks": [{"per_cm": 3700, "mostly": "O–H stretch of hydrogen-bonded OH on two Zn"}, {"per_cm": 3648, "mostly": "O–H stretch of weakly hydrogen-bonded OH on Ga and W"}, {"per_cm": 3620, "mostly": "O–H stretch of hydrogen-bonded OH on two Zn"}, {"per_cm": 3576, "mostly": "O–H stretch of hydrogen-bonded OH on Ga and In"}, {"per_cm": 3262, "mostly": "O–H stretch of hydrogen-bonded OH on Ga and In"}, {"per_cm": 3180, "mostly": "O–H stretch of hydrogen-bonded OH on Ga and In"}, {"per_cm": 1133, "mostly": "bend of OH on Ga and In"}, {"per_cm": 1112, "mostly": "bend of OH on Ga and In"}, {"per_cm": 1063, "mostly": "bend of OH on Ga and In"}, {"per_cm": 1026, "loss": 1.8, "mostly": "bend of OH on Ga and In"}], "held_groups": "By PBEsol's forces in fields of ±0.1 V/Å, and with each bond as a local mode, the held bonds' stretches' summed normal intensity goes from 57 to 57 km/mol for 3 O–H."}, "run_times": ["r²SCAN+rVV10 relaxation in VASP, after a rough warm-up in PBEsol, 2 runs (108 to 110 atoms): 1,700 to 5,080 s each on 32 vCPUs (AMD EPYC).", "r²SCAN+rVV10 force constants and dipole derivatives by finite differences in VASP, after a rough warm-up in PBEsol, 13 runs (108 to 110 atoms): 2,416 to 8,733 s each on 32 vCPUs (AMD EPYC, Intel Xeon).", "rev-vdW-DF2 relaxation in VASP, after a rough warm-up in PBEsol, 2 runs (108 to 110 atoms): 3,529 to 3,848 s each on 16 vCPUs (AMD EPYC, Intel Xeon).", "rev-vdW-DF2 force constants and dipole derivatives by finite differences in VASP, after a rough warm-up in PBEsol, 10 runs (108 to 110 atoms): 1,530 to 14,374 s each on 16 vCPUs (AMD EPYC, Intel Xeon).", "PBEsol relaxation in VASP, after a rough warm-up in PBEsol, 2 runs (108 to 110 atoms): 2,262 to 2,469 s each on 16 vCPUs (AMD EPYC).", "PBEsol force constants and dipole derivatives by finite differences in VASP, after a rough warm-up in PBEsol, 10 runs (108 to 110 atoms): 809 to 6,961 s each on 16 vCPUs (AMD EPYC, Intel Xeon).", "PBEsol Born charges by perturbation theory in VASP, after a rough warm-up in PBEsol, 2 runs (108 to 110 atoms): 4,382 to 4,690 s each on 16 vCPUs (AMD EPYC).", "PBEsol forces in two fields along the normal in VASP, after a rough warm-up in PBEsol, 2 runs (108 to 110 atoms): 799 to 925 s each on 16 vCPUs (AMD EPYC)."]}